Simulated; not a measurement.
{"formula": "ZrSnSe3", "space_group": "Pnma", "property": "electric field gradients and quadrupole couplings", "method": {"name": "r²SCAN+rVV10", "program": "dft", "known_error": "In our tests on 74 crystals, 83 quadrupole couplings of various elements lay typically 10% from the measured ones, and within 25% four times in five, though small ones can be far off."}, "notes": ["The gradients are for atoms at rest. Vzz is the tensor's principal value of largest size. A coupling is the size of eQVzz/h, for the isotope's tabulated quadrupole moment Q (Stone, IAEA, INDC(NDS)-0833, 2021). A site's number counts its element's sites in the structure's order.", "Spin–orbit coupling is left out, which can move the gradients at and beside Sn. In our tests it moved some heavy elements' by next to nothing, and Bi's in Bi₂Se₃ by over half."], "caution": "The crystal's structure or ground state is in some doubt; see the notes after the results.", "structure": {"cell": {"a": 9.707, "b": 3.859, "c": 14.479}, "sites": [["Zr", "4c", 0.159, 0.25, 0.049], ["Sn", "4c", 0.0509, 0.25, 0.6657], ["Se", "4c", 0.0148, 0.25, 0.8898], ["Se", "4c", 0.1705, 0.25, 0.4885], ["Se", "4c", 0.2673, 0.25, 0.2187]], "relaxed_in": "r²SCAN+rVV10", "starting_structure": "a calculated one from the Alexandria database"}, "values": {"sites": {"Zr": {"Vzz_1e21_V_per_m2": -1.96, "asymmetry": 0.29, "Vzz_axis": "at 32° to its shortest bond (to Se)", "isotope": "91Zr", "quadrupole_coupling_size_MHz": 8.34, "highest_NQR_line_MHz": 2.46}, "Sn": {"Vzz_1e21_V_per_m2": -10.1, "asymmetry": 0.58}, "Se1": {"Vzz_1e21_V_per_m2": -2.85, "asymmetry": 0.66}, "Se2": {"Vzz_1e21_V_per_m2": 12.8, "asymmetry": 0.02}, "Se3": {"Vzz_1e21_V_per_m2": -16.3, "asymmetry": 0.05}}}, "ground_state": {"method": "r²SCAN+rVV10", "program": "dft", "energy_above_hull_meV_per_atom": 0, "magnetic_order": "none"}, "notes_on_the_results": {"notes": ["The remaining notes are on the crystal's structure and ground state.", "At its size, the gap in r²SCAN+rVV10 is typically 20 to 40% too narrow, by our tests, and can be under half the real one."]}, "run_times": {"this_property": ["r²SCAN+rVV10 single point with electric field gradients (20 atoms, 72 k-points): 21 s on 16 vCPUs (AMD EPYC)."]}}